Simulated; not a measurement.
{"formula": "Ca2LaCu9", "space_group": "R-3m", "property": "relaxed structure and formation energy", "method": {"name": "r²SCAN", "program": "dft", "known_error": "On alloys and other crystals with few anions or none in our tests, it missed measured formation enthalpies by 0.05 eV per atom and volumes by 1.5% on average. Its competing phases and elements may have used any of our builds. Put on one zero, their energies agreed within 0.13 meV per atom in nine of ten, but about one magnetic run in fifty ended in another state."}, "notes": ["A learned potential took the relaxation's first steps, and DFT finished it. No distortion of lower symmetry was looked for, except any that an order of spins or orbitals brings, so the crystal may be unstable against one.", "The hull is built from a list of measured and predicted phases of these elements, in the same method. Most of those were relaxed by a learned potential and then loosely by DFT, which in a few left the potential's cell as it was.", "In our tests the cohesive energies of 22 transition metals missed by 0.4 eV per atom on average, and a compound carries its elements' errors in proportion.", "The states at the Fermi level are averaged over about 0.1 eV.", "A label such as Cu1 counts that element's sites, in the structure's order.", "The formation energy is relative to fcc Ca, double hcp La and fcc Cu."], "values": {"formation_energy_eV_per_atom": -0.117, "energy_above_hull_meV_per_atom": 17, "cohesive_energy_eV_per_atom": 3.71, "band_gap_eV": 0.0, "states_at_fermi_level_per_eV_per_atom": 0.51, "unenhanced_sommerfeld_coefficient_mJ_per_K2_per_mol_of_atoms": 1.21, "density_g_per_cm3": 6.74, "volume_Å3_per_atom": 16.23, "magnetic_order": "none", "dimensions_of_bonding": 3, "is_polar": false, "nearest_neighbours_Å": {"Cu–Cu": 2.5, "La–Cu": 3.0, "Ca–Cu": 3.04}, "neighbours": {"Ca": "12 Cu (6 at 3.04, 3 at 3.06 and 3 at 3.10 Å), 3 Ca at 3.21 Å and 1 La at 3.60 Å", "La": "18 Cu (6 at 3.00 and 12 at 3.30 Å) and 2 Ca at 3.60 Å", "Cu1": "6 Cu at 2.59 Å and 6 Ca at 3.06 Å [icosahedron]", "Cu2": "9 Cu (3 at 2.50, 3 at 2.55 and 3 at 3.01 Å) and 3 La at 3.00 Å", "Cu3": "7 Cu at 2.50 to 2.65 Å, 3 Ca (2 at 3.04 and 1 at 3.10 Å) and 2 La at 3.30 Å [icosahedron]"}, "lowest_mixture_of_other_formulas": [{"formula": "CaCu5", "space_group": "P6/mmm", "share_of_atoms": 0.625, "formation_energy_eV_per_atom": -0.115, "structure_is_from": "the Materials Project"}, {"formula": "LaCu2", "space_group": "P6/mmm", "share_of_atoms": 0.25, "formation_energy_eV_per_atom": -0.195, "structure_is_from": "the Materials Project"}, {"formula": "CaCu", "space_group": "P2_1/m", "share_of_atoms": 0.125, "formation_energy_eV_per_atom": -0.108, "structure_is_from": "the Materials Project"}], "energy_above_that_mixture_meV_per_atom": 17}, "structure": {"cell": {"a": 5.201, "c": 24.943}, "sites": [["Ca", "6c", 0, 0, 0.1442], ["La", "3a", 0, 0, 0], ["Cu", "3b", 0, 0, 0.5], ["Cu", "6c", 0, 0, 0.3311], ["Cu", "18h", 0.1634, 0.8366, 0.4146]], "relaxed_in": "r²SCAN", "before_relaxation": {"source": "a calculated one from the Alexandria database", "space_group": "R-3m", "cell": {"a": 5.257, "c": 25.162}, "sites": [["Ca", "6c", 0, 0, 0.1439], ["La", "3a", 0, 0, 0], ["Cu", "3b", 0, 0, 0.5], ["Cu", "6c", 0, 0, 0.3316], ["Cu", "18h", 0.1642, 0.8358, 0.4148]]}}, "notes_on_the_results": {"notes": ["Another structure of this formula, one built by analogy with a form of LaMg₂Cu₉, in space group P6_3/mmc, lies 7 meV per atom above the crystal.", "No lower state came from starting with parallel spins."]}, "run_times": {"relaxation_and_ground_state": ["The learned potential PET-MAD, first guess at the structure, which DFT may not use (12 atoms): 13 s on 4 vCPUs (AMD EPYC).", "r²SCAN single point, 5 runs (12 atoms): from 11 s (196 k-points, light settings) to 22 s (500 k-points) on 4 vCPUs (AMD EPYC), summing to 85 s.", "r²SCAN relaxation, 2 runs (12 atoms, 5 steps): 9 s (196 k-points) and 14 s (500 k-points) on 16 vCPUs (AMD EPYC).", "r²SCAN single point with band energies (12 atoms, 256 k-points, bands at 150 k-points): 19 s on 16 vCPUs (AMD EPYC).", "Together these used 18 vCPU-minutes."]}}